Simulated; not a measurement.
{"formula": "La3Au4Zn4", "space_group": "Immm", "property": "optical response and colour of a metal", "method": {"name": "r²SCAN", "program": "dft", "known_error": "In our tests on 21 metals, its reflectance near 633 nm missed the measured one by 4 percentage points in the median, but by 19 to 28 in copper, TiN and AuAl₂, and in an earlier test by 38 in VN."}, "notes": ["The spectrum is that of independent particles, without local fields or spin–orbit coupling. The free electrons' damping isn't calculated, but taken as 0.1 eV. The transitions between bands are smeared by 0.1 eV, and their lifetimes, which would smooth peaks and dips, are left out.", "A reflectance is a flat surface's at normal incidence, and the colour is that of its mirror reflection in daylight. They and ε are means over polarisations. The film is free-standing and has that mean ε, and the sunlight is AM1.5G. The sphere is far smaller than the wavelength, and a value for a range is a mean over photon energy.", "r²SCAN puts the filled d bands of Au too high, so any transitions from them begin too low, in a true metal by some tenths of an eV. r²SCAN misplaces the f levels of La, so the transitions from or to them are unreliable.", "The lowest plasmon is taken as the first energy at which ε₁ rises through zero with an ε₂ under 2, or under 5 if that zero is sharp. The strongest peak of energy loss can lie far higher. Over 8 eV ε₁ often grazes zero, so the plasmon can be many eV wide, and another zero could have counted. Its energy hasn't been tested against measurement."], "structure": {"cell": {"a": 4.405, "b": 7.321, "c": 14.788}, "sites": [["La", "2a", 0, 0, 0], ["La", "4j", 0.5, 0, 0.3672], ["Au", "4h", 0, 0.197, 0.5], ["Au", "4i", 0, 0, 0.2158], ["Zn", "8l", 0, 0.314, 0.3294]], "relaxed_in": "r²SCAN", "starting_structure": "a calculated one from the Alexandria database"}, "values": {"unscreened_plasma_energy_of_free_electrons_eV": 3.52, "least_unscreened_plasma_energy_over_polarisations_eV": 3.03, "polarisation_of_plasmon_and_onset": "along a", "lowest_plasmon_eV": 12.35, "interband_onset_eV": null, "reflectance_percent": {"450 nm": 53, "550 nm": 60, "633 nm": 63, "650 nm": 63}, "permittivity_at_633_nm": {"ε1": -8.9, "ε2": 18}, "interband_ε2": {"0.5 eV": 109, "0.75 eV": 60, "1 eV": 37, "1.25 eV": 27, "1.5 eV": 24, "2 eV": 17, "3 eV": 9.7, "5 eV": 8.2}, "plasmonic_quality_−ε1/ε2_at_633_nm": 0.49, "colour_CIELAB": {"L*": 82, "a*": 1, "b*": 6, "C*": 6}, "sunlight_absorbed_by_an_opaque_piece_percent": 35, "daylight_through_a_10_nm_film_percent": 29, "width_of_hyperbolic_range_eV": 0.0, "absorption_of_a_small_sphere_in_water_um2_per_um3": {"400 to 700 nm": 21, "700 to 1350 nm": 5.0}, "mean_interband_ε2_from_800_to_2500_nm": 46}, "ground_state": {"method": "r²SCAN", "program": "dft", "energy_above_hull_meV_per_atom": 4, "magnetic_order": "none"}, "notes_on_the_results": {"notes": ["The free electrons' plasma energy is 3.52 eV (4.1 along a, 3.0 along b and 3.4 along c). The plasmon is given for light polarised along a, where the crystal conducts best. That polarisation's ε₁ first rises through zero at 3.76 eV, but with an ε₂ of 4.6 that is too damped to count as a plasmon. With such a loss a zero counts only if its width is under a fifth of its energy, and this one's width is 1.12 eV. The lowest zero that is sharp, or has little loss, is the plasmon at 12.35 eV.", "Up to 8 eV, the mean ε₂ of the transitions between bands has a local peak of 8.2 at 5.0 eV. For light polarised along a, the ε₂ of the transitions between bands is already over 1 at 0.3 eV, the lowest energy that is looked at, so no onset is given. A clear window, in which it stays under 1 just above the plasmon, is looked for only where the plasmon lies under 5 eV.", "At 633 nm, depending on the polarisation, it reflects 65% along a, 57% along b and 66% along c, a contrast of 9 points.", "The absorption of a small sphere of it in water has no strong, clear peak between 0.5 and 5 eV, but rises to 58 μm² per μm³ by 5 eV. The sphere's plasmon needs ε₁ near −3.5 and a small ε₂.", "From 3.76 eV to 5.03 eV, ε₁ is negative for one polarisation and positive for another. But to count as hyperbolic it has to be larger in size than ε₂ in both, and no such range is 0.05 eV wide. Within that stretch it comes nearest at 4.07 eV, where ε is 1.9 + 5.6i along a, −1.7 + 7.3i along b and −1.7 + 4.8i along c."]}, "run_times": {"this_property": ["r²SCAN single point with independent-particle optics (11 atoms, 240 k-points, 60-point k-mesh for the optics, 185 bands, k·p interpolation between the k-points): 3.0 min on 4 vCPUs (Intel Xeon)."]}}